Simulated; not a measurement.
{"material": "amorphous Ca₀.₇Ga₀.₃O₀.₉₉N₀.₁₁ on Ge", "family": "amorphous insulators on silicon, germanium and other cubic channels", "design": {"channel": "Ge", "host": "Ca", "guest": "Ga", "share": 0.3, "nitrogen": 0.1}, "what": "one cell of amorphous Ca₀.₇Ga₀.₃O₀.₉₉N₀.₁₁", "formula": "Ca38Ga16N6O53", "method": "Quenched from the melt with the learned potential PET-MAD, which also gave the vibrations, and relaxed with its cell in r²SCAN (our DFT code). The gap with vibrations is from one snapshot, so its difference from the gap at rest is noisy. A gap is at Γ. It passes over one filled level for every 20 anions, and up to as many empty ones that are spread over fewer than ten atoms. The optical permittivity is from r²SCAN in VASP.", "check_against_measurements": {"summary": "This method failed its check, against internal photoemission from one group on 12 channels and photoemission from seven groups on silicon. Between channels, a change in the insulator's conduction edge over the channel's valence edge was 0.68 eV off (root mean square), where 0.5 was allowed and predicting no change gives 0.70. A change of insulator was 0.69 eV off for electrons, against 0.64, and 0.87 for holes, against 0.92. Without silica, both were about twice as far off as predicting no change. Against internal photoemission, the conduction edges of insulators other than silica lay 0.5 eV too low on silicon, on average, and 0.5 eV too high on germanium. Barriers for holes were 0.7 eV too high on average, and Al₂O₃'s and HfO₂'s on silicon 0.9 to 2.3 eV too high. Nine of the alloy channels weren't compared, SiGe among them. The channel's gap, which the barrier for electrons subtracts, is unchecked, as are the density, the permittivity and the bonds.", "properties": {}}, "caveats": ["By our own rule, a cell is partly crystallised if its cations' strongest Bragg peak is over half a perfect crystal's. Glassy ones have 0.15 to 0.4 of it, and some lie between.", "The hybrid's gaps of these glasses can miss those of real films by about 2 eV either way. Silica's is 9.9 eV against a measured 8.9 (Afanas'ev and Stesmans, 2000)."], "quench_ps": 14.1, "partly_crystallised": false, "gap_ev": {"r2scan": 2.763, "hse06": 3.57, "dielectric_dependent_pbe0": 4.61, "dielectric_dependent_pbe0_with_vibrations": 4.339}, "cations": {"Ca": {"anions_around": 5.553, "median_bond_angstrom": 2.378}, "Ga": {"anions_around": 4.125, "median_bond_angstrom": 1.891}}, "largest_force_left_ev_angstrom": 0.034, "structure_from_learned_potential": {"lattice_angstrom": [[11.864, 0.0, 0.0], [0.0, 11.864, 0.0], [0.0, 0.0, 11.864]], "sites_fractional": [["Ca", 0.0904, 0.854, 0.0292], ["Ga", 0.4513, 0.9647, 0.9844], ["O", 0.0286, 0.3, 0.0328], ["O", 0.0785, 0.1554, 0.8251], ["O", 0.781, 0.3682, 0.0198], ["Ca", 0.306, 0.0054, 0.186], ["Ca", 0.1986, 0.6389, 0.0569], ["O", 0.5487, 0.3101, 0.8049], ["O", 0.951, 0.001, 0.6467], ["O", 0.2693, 0.6089, 0.7428], ["O", 0.6327, 0.4172, 0.3758], ["Ca", 0.0945, 0.3425, 0.2843], ["Ca", 0.4645, 0.4826, 0.0384], ["O", 0.4065, 0.4268, 0.6787], ["O", 0.1981, 0.216, 0.4074], ["O", 0.7707, 0.2105, 0.4968], ["Ca", 0.6871, 0.2598, 0.6575], ["Ga", 0.6321, 0.9765, 0.8492], ["O", 0.6753, 0.0724, 0.7383], ["Ca", 0.369, 0.7895, 0.4971], ["O", 0.768, 0.1049, 0.037], ["O", 0.4826, 0.9245, 0.1326], ["Ca", 0.9407, 0.1813, 0.5866], ["Ca", 0.3452, 0.0882, 0.4613], ["Ga", 0.8089, 0.1358, 0.3534], ["Ca", 0.9989, 0.6306, 0.2609], ["O", 0.5574, 0.0851, 0.9533], ["O", 0.1245, 0.4841, 0.1542], ["O", 0.56, 0.5675, 0.1771], ["O", 0.7298, 0.2344, 0.2519], ["O", 0.33, 0.4231, 0.3382], ["Ca", 0.2631, 0.3498, 0.5185], ["Ca", 0.9089, 0.0582, 0.8292], ["O", 0.3032, 0.6754, 0.3139], ["O", 0.2955, 0.3665, 0.9949], ["N", 0.4865, 0.1961, 0.5613], ["Ca", 0.9874, 0.3341, 0.8281], ["Ca", 0.1116, 0.9335, 0.5751], ["Ga", 0.2081, 0.8174, 0.3122], ["Ca", 0.6591, 0.7197, 0.8721], ["O", 0.1835, 0.1607, 0.1905], ["N", 0.7015, 0.0166, 0.3506], ["O", 0.3806, 0.647, 0.0215], ["Ca", 0.816, 0.4033, 0.407], ["Ca", 0.6481, 0.0125, 0.5579], ["O", 0.0839, 0.747, 0.3928], ["O", 0.3319, 0.9051, 0.3541], ["Ca", 0.6046, 0.1206, 0.1492], ["Ca", 0.6979, 0.2205, 0.9073], ["Ca", 0.6668, 0.398, 0.1849], ["Ca", 0.0552, 0.5939, 0.5418], ["O", 0.0103, 0.6827, 0.0668], ["Ca", 0.5203, 0.9432, 0.3279], ["N", 0.8624, 0.8075, 0.2724], ["O", 0.2485, 0.5488, 0.5313], ["Ca", 0.2472, 0.4273, 0.8001], ["Ca", 0.5853, 0.2376, 0.3978], ["Ca", 0.418, 0.2197, 0.95], ["O", 0.9891, 0.0035, 0.0083], ["Ca", 0.3817, 0.7233, 0.8552], ["O", 0.1349, 0.324, 0.6704], ["O", 0.2302, 0.0718, 0.622], ["O", 0.8649, 0.4884, 0.8262], ["Ga", 0.1859, 0.1817, 0.7198], ["Ga", 0.8078, 0.5279, 0.6843], ["O", 0.2186, 0.8261, 0.1574], ["O", 0.4477, 0.1265, 0.2939], ["O", 0.7384, 0.8358, 0.5262], ["O", 0.8488, 0.5079, 0.2401], ["N", 0.5019, 0.8792, 0.857], ["O", 0.4769, 0.936, 0.5394], ["O", 0.3246, 0.2249, 0.7836], ["O", 0.0894, 0.5022, 0.3795], ["O", 0.5036, 0.627, 0.7345], ["Ga", 0.7403, 0.8594, 0.3672], ["Ca", 0.858, 0.8348, 0.6703], ["O", 0.7664, 0.6754, 0.7214], ["Ga", 0.445, 0.2642, 0.6903], ["Ca", 0.9353, 0.4929, 0.0731], ["Ga", 0.9848, 0.8716, 0.3364], ["O", 0.8482, 0.2323, 0.7585], ["O", 0.7838, 0.6285, 0.0029], ["Ga", 0.3769, 0.5767, 0.6282], ["Ga", 0.748, 0.4934, 0.9348], ["O", 0.2637, 0.8326, 0.6554], ["O", 0.0972, 0.4914, 0.91], ["O", 0.5119, 0.2969, 0.1069], ["O", 0.3183, 0.05, 0.9967], ["O", 0.7657, 0.8914, 0.8776], ["Ga", 0.5515, 0.4734, 0.7573], ["Ga", 0.2396, 0.5471, 0.372], ["Ca", 0.8798, 0.2187, 0.1263], ["Ca", 0.4436, 0.734, 0.1758], ["O", 0.8917, 0.5001, 0.5605], ["O", 0.0287, 0.7281, 0.6869], ["Ga", 0.1493, 0.398, 0.0279], ["N", 0.1032, 0.9649, 0.3644], ["Ca", 0.1324, 0.1304, 0.0043], ["O", 0.6705, 0.458, 0.6571], ["Ca", 0.3884, 0.9808, 0.701], ["Ca", 0.9772, 0.6483, 0.8774], ["Ca", 0.7285, 0.6594, 0.199], ["Ca", 0.826, 0.9341, 0.0638], ["N", 0.9569, 0.1971, 0.3281], ["O", 0.6139, 0.7727, 0.3132], ["O", 0.6002, 0.516, 0.9021], ["O", 0.4658, 0.6321, 0.5124], ["Ca", 0.4948, 0.5328, 0.3549], ["Ga", 0.098, 0.1185, 0.3254], ["O", 0.1688, 0.7572, 0.8909], ["Ca", 0.6317, 0.6818, 0.5798], ["Ca", 0.3515, 0.2724, 0.2229], ["Ga", 0.1751, 0.7362, 0.7387]]}, "structure_after_r2scan": {"lattice_angstrom": [[11.716, -0.181, 0.497], [-0.181, 11.888, -0.118], [0.497, -0.118, 11.876]], "sites_fractional": [["Ca", 0.021, 0.8474, 0.1328], ["Ga", 0.4576, 0.9638, 0.9742], ["O", 0.0559, 0.3032, 0.0921], ["O", 0.0682, 0.1711, 0.8568], ["O", 0.8096, 0.4051, 0.0123], ["Ca", 0.3162, 0.9964, 0.1868], ["Ca", 0.2135, 0.6706, 0.0876], ["O", 0.5341, 0.3123, 0.7788], ["O", 0.9665, 0.0186, 0.6586], ["O", 0.2246, 0.5854, 0.7057], ["O", 0.6045, 0.4034, 0.3756], ["Ca", 0.0973, 0.3268, 0.2808], ["Ca", 0.4794, 0.4857, 0.0298], ["O", 0.3635, 0.3871, 0.6112], ["O", 0.155, 0.2047, 0.4317], ["O", 0.7571, 0.2125, 0.4891], ["Ca", 0.6918, 0.2386, 0.6692], ["Ga", 0.6374, 0.9793, 0.8296], ["O", 0.71, 0.0436, 0.7068], ["Ca", 0.362, 0.7527, 0.4804], ["O", 0.7696, 0.118, 0.0163], ["O", 0.4959, 0.9248, 0.1212], ["Ca", 0.982, 0.1727, 0.5494], ["Ca", 0.3107, 0.1005, 0.4587], ["Ga", 0.8002, 0.1454, 0.3438], ["Ca", 0.9606, 0.6144, 0.3446], ["O", 0.5648, 0.0878, 0.9299], ["O", 0.1581, 0.4988, 0.1729], ["O", 0.571, 0.561, 0.1752], ["O", 0.7278, 0.2325, 0.2405], ["O", 0.3136, 0.3986, 0.317], ["Ca", 0.2119, 0.3694, 0.5063], ["Ca", 0.8927, 0.0847, 0.8292], ["O", 0.3245, 0.6583, 0.2836], ["O", 0.316, 0.362, 0.0054], ["N", 0.4884, 0.1449, 0.5708], ["Ca", 0.9794, 0.3507, 0.8218], ["Ca", 0.1162, 0.9213, 0.5988], ["Ga", 0.1763, 0.8501, 0.3423], ["Ca", 0.6595, 0.7317, 0.8735], ["O", 0.1949, 0.141, 0.2058], ["N", 0.696, 0.0202, 0.3256], ["O", 0.4017, 0.6542, 0.0161], ["Ca", 0.7726, 0.417, 0.4411], ["Ca", 0.6611, 0.0197, 0.5355], ["O", 0.0756, 0.75, 0.4312], ["O", 0.3163, 0.9102, 0.3814], ["Ca", 0.6034, 0.1196, 0.1418], ["Ca", 0.6928, 0.2611, 0.9353], ["Ca", 0.676, 0.3997, 0.1905], ["Ca", 0.0811, 0.6048, 0.562], ["O", 0.0153, 0.6666, 0.0842], ["Ca", 0.5117, 0.9408, 0.3366], ["N", 0.8779, 0.7995, 0.2747], ["O", 0.2718, 0.5653, 0.4887], ["Ca", 0.2655, 0.428, 0.8047], ["Ca", 0.5707, 0.2259, 0.3995], ["Ca", 0.4219, 0.2161, 0.926], ["O", 0.9771, 0.0095, 0.0572], ["Ca", 0.3831, 0.7138, 0.8489], ["O", 0.0994, 0.2997, 0.662], ["O", 0.2312, 0.0657, 0.6379], ["O", 0.881, 0.5288, 0.7949], ["Ga", 0.1693, 0.1785, 0.7302], ["Ga", 0.8049, 0.5658, 0.6662], ["O", 0.1955, 0.8405, 0.1876], ["O", 0.443, 0.1246, 0.2892], ["O", 0.8041, 0.8669, 0.4949], ["O", 0.8326, 0.5075, 0.261], ["N", 0.5063, 0.8757, 0.8434], ["O", 0.52, 0.8838, 0.5261], ["O", 0.3079, 0.2362, 0.7822], ["O", 0.0894, 0.4853, 0.3966], ["O", 0.44, 0.5459, 0.7587], ["Ga", 0.7452, 0.8733, 0.3299], ["Ca", 0.8543, 0.8603, 0.684], ["O", 0.7301, 0.6998, 0.695], ["Ga", 0.4272, 0.256, 0.6647], ["Ca", 0.9585, 0.4869, 0.106], ["Ga", 0.9472, 0.8634, 0.4026], ["O", 0.8254, 0.2517, 0.7873], ["O", 0.7864, 0.6644, 0.9923], ["Ga", 0.369, 0.547, 0.6119], ["Ga", 0.7759, 0.5232, 0.9254], ["O", 0.2809, 0.8202, 0.6505], ["O", 0.1035, 0.4721, 0.9259], ["O", 0.5367, 0.2945, 0.0786], ["O", 0.3301, 0.0538, 0.0039], ["O", 0.7669, 0.8997, 0.871], ["Ga", 0.5712, 0.4649, 0.7515], ["Ga", 0.233, 0.5341, 0.3243], ["Ca", 0.8986, 0.1928, 0.1229], ["Ca", 0.4731, 0.7251, 0.1697], ["O", 0.8871, 0.5638, 0.5282], ["O", 0.0339, 0.7535, 0.7042], ["Ga", 0.1708, 0.4047, 0.0433], ["N", 0.0728, 0.966, 0.398], ["Ca", 0.1389, 0.1167, 0.0172], ["O", 0.6927, 0.4515, 0.6428], ["Ca", 0.4076, 0.9681, 0.6723], ["Ca", 0.0078, 0.653, 0.8992], ["Ca", 0.7453, 0.658, 0.1895], ["Ca", 0.8003, 0.9453, 0.0485], ["N", 0.9524, 0.1866, 0.318], ["O", 0.619, 0.7749, 0.3072], ["O", 0.6268, 0.5184, 0.886], ["O", 0.4871, 0.6225, 0.5287], ["Ca", 0.4731, 0.5217, 0.3585], ["Ga", 0.0836, 0.1035, 0.3245], ["O", 0.191, 0.7404, 0.8953], ["Ca", 0.636, 0.7362, 0.5334], ["Ca", 0.3633, 0.2653, 0.1942], ["Ga", 0.1822, 0.7353, 0.7426]]}, "run_times": ["r²SCAN and HSE06 on the channel's crystal in our DFT code (8 atoms): 44 s on 16 vCPUs (Intel Xeon).", "melt, quench and vibrations of the glass with PET-MAD, 6 runs (113 atoms): 1,853 to 2,839 s each on 4 vCPUs (AMD EPYC).", "r²SCAN relaxation of the glass in our DFT code, 6 runs (113 atoms): 197 to 545 s each on 16 vCPUs (AMD EPYC).", "levels of the glass in our DFT code, once with HSE06 and twice with dielectric-dependent PBE0, 6 runs (113 atoms): 411 to 790 s each on 16 vCPUs (AMD EPYC, Intel Xeon).", "melt and quench of the insulator on the channel with PET-MAD, 10 runs (250 atoms): 606 to 1,412 s each on 16 vCPUs (AMD EPYC, Intel Xeon).", "r²SCAN relaxation of the stack in our DFT code, 10 runs (250 atoms): 272 to 870 s each on 16 vCPUs (AMD EPYC)."]}